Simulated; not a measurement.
{"formula": "LiLaS2", "space_group": "P2_1/c", "property": "electric field gradients and quadrupole couplings", "method": {"name": "r²SCAN", "program": "dft", "known_error": "In our tests on 74 crystals, 83 quadrupole couplings of various elements lay typically 10% from the measured ones, and within 25% four times in five, though small ones can be far off."}, "notes": ["The gradients are for atoms at rest. Vzz is the tensor's principal value of largest size. A coupling is the size of eQVzz/h, for the isotope's tabulated quadrupole moment Q (Stone, IAEA, INDC(NDS)-0833, 2021). A site's number counts its element's sites in the structure's order.", "The remaining notes are on the crystal's structure and ground state.", "The gap in r²SCAN is typically 20 to 30% too narrow, by our tests."], "caution": "Some of these results are doubtful; see the notes after them.", "values": {"sites": {"Li": {"Vzz_1e21_V_per_m2": 0.093, "asymmetry": 0.74, "isotope": "7Li", "quadrupole_coupling_size_MHz": 0.09, "highest_NQR_line_MHz": 0.049}, "La": {"Vzz_1e21_V_per_m2": -4.15, "asymmetry": 0.96, "Vzz_axis": "towards a neighbouring S", "isotope": "139La", "quadrupole_coupling_size_MHz": 20.7, "highest_NQR_line_MHz": 3.99}, "S1": {"Vzz_1e21_V_per_m2": -1.22, "asymmetry": 0.65, "isotope": "33S", "quadrupole_coupling_size_MHz": 2.04, "highest_NQR_line_MHz": 1.09}, "S2": {"Vzz_1e21_V_per_m2": -1.36, "asymmetry": 0.48, "isotope": "33S", "quadrupole_coupling_size_MHz": 2.29, "highest_NQR_line_MHz": 1.19}}}, "structure": {"cell": {"a": 6.944, "b": 7.384, "c": 7.005, "beta": 101.81}, "sites": [["Li", "4e", 0.1737, 0.1415, 0.1848], ["La", "4e", 0.297, 0.5671, 0.1953], ["S", "4e", 0.0716, 0.6339, 0.7996], ["S", "4e", 0.4152, 0.2375, 0.986]], "relaxed_in": "r²SCAN", "starting_structure": "a calculated one from the Alexandria database"}, "ground_state": {"method": "r²SCAN", "program": "dft", "energy_above_hull_meV_per_atom": 0, "magnetic_order": "none"}, "notes_on_the_results": {"notes": ["Where the asymmetry is near 1, Vzz's sign and axis say little."]}, "run_times": {"this_property": ["r²SCAN single point with electric field gradients (16 atoms, 120 k-points): 5 s on 16 vCPUs (AMD EPYC)."]}}